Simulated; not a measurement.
{"formula": "PdAu2In2", "space_group": "R-3m", "property": "orbital make-up of the electronic states", "method": {"name": "r²SCAN, with Löwdin's projections of the states", "program": "our DFT code", "known_error": "In our tests on 61 crystals, our DFT code and VASP agreed within 0.05 eV on a centre and 1 point on a share nine times in ten, but another choice of orbitals often changes a share by 10 to 60% of itself, and typically moves a centre by 0.1 eV, or by 0.3 for an early metal's d and 0.7 for a metal's p."}, "notes": ["Our DFT code projects the states on free atoms' orbitals, made orthogonal by Löwdin's method, and our own script averages over energy, so counts and shares are approximate.", "A shell's centre is the mean energy of the middle 80% of its filled states, over all its element's atoms, and its marks are the means around their 10% and 90% points. Its count includes its share of the bonds, so a formally empty shell has one too.", "Energies are from the Fermi level, and states are counted down to −12 eV, or −17 for In 5s and In 5p. A shell may have gaps between its marks, so its centre is a mean and needn't be a level. Weight in a distant band can pull a mark far out, and the centre too.", "Densities of states are of both spins, and are converged to about 5%, except beside narrow peaks and in dips. Those at the Fermi level are averaged over about 0.1 eV, so beside a steep edge they take in its tail.", "The rest of the states lies in shells that aren't named, such as most elements' outer s, or in no orbital, as between the atoms. Most metals' empty p shells aren't projected on, so their neighbours' counts and shares take in part of that weight.", "These states are calculated without spin–orbit coupling, which would split Au 5d and In 5p."], "values": {"filled_shells": {"Pd 4d": {"electrons_per_atom": 9.4, "centre_eV": -3.09, "lower_mark_eV": -5.0, "upper_mark_eV": -2.0}, "Au 5d": {"electrons_per_atom": 9.7, "centre_eV": -5.02, "lower_mark_eV": -6.4, "upper_mark_eV": -3.2}, "In 5s": {"electrons_per_atom": 1.1, "centre_eV": -6.38, "lower_mark_eV": -9.4, "upper_mark_eV": -1.4}, "In 5p": {"electrons_per_atom": 2.2, "centre_eV": -4.23, "lower_mark_eV": -8.1, "upper_mark_eV": -0.8}}, "states_at_the_fermi_level_per_eV_per_atom": 0.26, "mean_states_per_eV_per_atom_in_ranges_from_the_fermi_level": {"−1.5 to 0 eV": 0.3, "−0.3 to 0 eV": 0.26, "0 to 0.3 eV": 0.27, "0 to 1.5 eV": 0.29}, "shares_at_the_fermi_level_percent": {"In 5p": 41, "In 5s": 16, "Pd 4d": 13, "Au 5d": 12, "the rest": 19}, "states_at_the_fermi_level_per_eV_per_atom_of_its_element": {"Pd 4d": 0.16, "Au 5d": 0.074, "In 5s": 0.1, "In 5p": 0.27}}, "structure": {"cell": {"a": 4.626, "c": 14.889}, "sites": [["Pd", "3a", 0, 0, 0], ["Au", "6c", 0, 0, 0.2013], ["In", "6c", 0, 0, 0.3956]], "relaxed_in": "r²SCAN", "starting_structure": "a calculated one from the Alexandria database"}, "ground_state": {"method": "r²SCAN", "program": "our DFT code", "energy_above_hull_meV_per_atom": 91, "magnetic_order": "none"}, "notes_on_the_results": {"notes": ["Within 1.5 eV of the Fermi level the density of states, per eV and atom and averaged over about 0.1 eV, is highest (0.38) at −1.05 eV. Within 1.5 eV of the Fermi level it is lowest (0.25) at −1.30 eV."]}, "run_times": {"this_property": ["Our DFT code, r²SCAN single point with density of states (5 atoms, 9×9×9 k-mesh, 17×17×17 k-mesh for the density of states): 13 s on 16 vCPUs (AMD EPYC)."]}}